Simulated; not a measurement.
{"step": "H2* + Cl* → HCl* + H*", "face": "ε-TaN(10-11)", "about": "Part of a network of reactions for the thermal atomic layer deposition of TaN on itself. The slab was cut from the crystal at rev-vdW-DF2's lattice (a = 5.210, c = 2.913 Å), and is 9.2 Å thick, with its lowest 58% of atoms held and N outermost. In rev-vdW-DF2 it had the lowest surface energy of 12 endings with the film's own formula, of 4 low-index faces that aren't polar, each in its smallest cell. In rev-vdW-DF2's tests of this slab with Cl, CO and an adatom, a finer k-mesh than the energies' moved an energy of adsorption by up to 0.02 eV (0.7%), a wider cell (where the site was the same) by 0.006 eV (0.3%), and more held layers by 0.03 eV (1.1%), where the percentages are of those energies' mean size. Vibrations are taken on a rigid slab, so by the reduced mass the stretch of a bond to one of its N, other than H's, can be a quarter or more too low. The film is taken to be this form of the crystal, though it may grow in another, or be amorphous.", "method": "Plane-wave PAW DFT in our DFT code. rev-vdW-DF2 made the structures and vibrations, from starts that learned potentials proposed, and r²SCAN+rVV10, optB88-vdW and RPBE are single points on those structures. optB88-vdW is close kin to rev-vdW-DF2, so their agreement shows little, and RPBE has no dispersion, so it binds large fragments too weakly. A star marks what is adsorbed. Each fragment is alone in its cell on a clean face, where a film that grows is crowded and rough. Energies are electronic, with no zero-point energy unless they say so. The slab is Ta48N48, with its lowest 56 atoms held, in a cell of 1.12 nm² by 25 Å, with a dipole correction. Its k-mesh is 2×2 shifted for structures and 3×3 shifted for energies, which are extrapolated from a Gaussian smearing of 0.2 eV. Each energy had a search for lower electronic states. rev-vdW-DF2's also tested for a magnet, and the other methods have spin only where it found one. Wavenumbers are with the slab held still, so by the reduced mass the stretch of a bond to one of its atoms is too low, by up to about half where that atom is much the lighter. Reactants and products are each at their lowest found, and apart, from runs that aren't among those timed here. For a metal complex that any cycle doses, a whole silane, H2, O2, O3 and N2O, that is only among the forms in which it lands from the gas. Atoms count as bonded within 1.22 times the sum of their covalent radii plus 0.1 Å, and hollows of different stacking aren't told apart.", "search": "The learned potential PET-MAD began 36 scans and 80 guesses with the bonds half made, and refined the lowest. Another learned potential climbed from 32 copies of the lowest tops. DFT tried 3 of the lowest paths, and a lower one may exist. Moves between sites and conformers are taken to be faster than the step. One calculator jumped between all these structures, which is the likely cause of any warning on its trajectory's energy.", "known_errors": ["Against 15 barriers of small molecules on Ru, Rh, Ir and NiAl, derived from measurements (three are those of functionals that match molecular beams, one of them RPBE), the mean absolute error was 0.41 eV (46% of the mean size) in rev-vdW-DF2, 0.50 (55%) in r²SCAN+rVV10, 0.35 (39%) in optB88-vdW and 0.16 (18%) in RPBE. On average rev-vdW-DF2 put the 7 from the gas 0.56 eV (77%) too low, the 5 splittings on the surface 0.29 eV (31%) too low and the 3 recombinations 0.28 eV (22%) too high. In rev-vdW-DF2, 29 differences between them of over 0.2 eV (0.87 on average) were 58% off, and 86% had the right sign. So rev-vdW-DF2 missed our pass mark (0.2 eV and 25%, with differences under 50% off and 85% right in sign). RPBE met it. Trends between faces are barely tested. No measured case had a halogen, a precursor or a large ligand, or was on Mo or a silicide.", "A random 162 steps were searched again on PET-MAD alone, about three times as hard and from another seed. In rev-vdW-DF2 its top was over 0.1 eV lower (about 14% of a typical barrier) in 24, and that much higher in 11. Only 10 of the lower ones were converged saddles that lead to the products, and those were at most 0.5 eV lower.", "As a test of the program alone, VASP made r²SCAN+rVV10 single points on the same structures for 1099 steps of smaller fragments without spin. Its barriers differed from our DFT code's by a mean 0.004 eV (0.6% of their mean size), and by at most 0.03."], "outcome": "On the lowest proposed path DFT couldn't converge this step's saddle, so the barrier is only an estimate, which may be too high or too low. The top is no stationary point: DFT relaxed it with its reacting coordinates held where PET-MAD's path was highest, and with springs on any other bond within the adsorbate that was about to part. ", "in_rev-vdW-DF2": {"apart": {"Cl*": "Cl to 2 Ta", "H*": "H to 2 Ta"}, "along_the_path": {"before": {"eV_against_the_top_on_the_structures_mesh": -1.24, "parting_H1–H2_Å": 0.75, "forming_H1–Cl3_Å": 3.48, "bonded": "Cl to 2 Ta"}, "top": {"eV_against_the_top_on_the_structures_mesh": 0.0, "parting_H1–H2_Å": 1.35, "forming_H1–Cl3_Å": 1.44, "bonded": "H to 2 Ta; Cl to 1 Ta"}, "after": {"eV_against_the_top_on_the_structures_mesh": -0.17, "parting_H1–H2_Å": 2.51, "forming_H1–Cl3_Å": 1.34, "bonded": "H to 2 Ta; Cl to 1 Ta"}}, "at_the_top": {"bonds_to_the_slab_Å": {"H2–Ta(s)": [2.09, 2.22], "Cl3–Ta(s)": [2.76]}, "own_bonds_Å": {"H1–Cl3": 1.44}, "bader_charge_e": -0.61, "bader_charges_e": {"H1": 0.31, "H2": -0.49, "Cl3": -0.43}, "work_function_eV": {"clean": 4.28, "with_it": 4.38}, "d_band_centre_of_the_bonded_atoms_when_clean_eV": 0.84, "largest_move_of_a_slab_atom_Å": 0.1, "wavenumbers_cm-1": "277i 93 100 290 494 605 824 933 1405", "structure_Å": "H1 0.00 0.00 1.30; H2 -0.21 1.16 0.65; Cl3 -0.01 -1.31 1.91; Ta(s) -1.45 0.08 -0.85; Ta(s) 0.74 2.60 -0.53; Ta(s) 0.72 -2.46 -0.50"}}, "notes": ["H2* has no energy, as it relaxed to 2 H*.", "HCl* has no energy, as it relaxed to Cl* + H*."], "run_times": ["a search for a fragment's poses with the learned potential PET-MAD (98 atoms): 335 s on 16 vCPUs (AMD EPYC).", "a search for a step's saddles with the learned potential PET-MAD (99 atoms): 4,535 s on 16 vCPUs (Intel Xeon).", "rev-vdW-DF2 search for a saddle and its ends in our DFT code, with the learned potential PET-MAD choosing the steps, 2 runs (99 atoms): 1,654 to 18,973 s each on 16 vCPUs (Intel Xeon).", "rev-vdW-DF2 relaxation of a slab in our DFT code (96 atoms): 72 s on 16 vCPUs (AMD EPYC).", "rev-vdW-DF2 single point on a slab in our DFT code, with a search for lower electronic states, 3 runs (96 to 99 atoms): 51 to 1,028 s each on 16 vCPUs (AMD EPYC, Intel Xeon).", "r²SCAN+rVV10 single point on a slab in our DFT code, with a search for lower electronic states, 2 runs (96 to 99 atoms): 462 to 514 s each on 16 vCPUs (Intel Xeon).", "optB88-vdW single point on a slab in our DFT code, with a search for lower electronic states, 2 runs (96 to 99 atoms): 78 to 162 s each on 16 vCPUs (AMD EPYC, Intel Xeon).", "RPBE single point on a slab in our DFT code, with a search for lower electronic states, 2 runs (96 to 99 atoms): 87 to 153 s each on 16 vCPUs (Intel Xeon).", "searches for saddles and their ends with a learned potential, and not DFT (99 atoms): 33 s on one shared H100.", "rev-vdW-DF2 force constants of an adsorbate by finite differences in our DFT code (99 atoms): 370 s on 16 vCPUs (AMD EPYC)."]}